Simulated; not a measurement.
{"formula": "Sc2MgIr4Ga", "space_group": "P4/mmm", "property": "phonon-limited electrical resistivity", "method": {"name": "Harmonic phonons and their coupling to the electrons by linear response in r²SCAN, without spin–orbit coupling, and then the Boltzmann equation, whose result our own script scales to the converged plasma energy", "program": "dft", "known_error": "In our tests it gave 0.35 to 1.6 times the measured resistivities of 37 compounds, and typically 0.85 times."}, "notes": ["The mesh of phonons stands for a supercell 13 Å wide. The electrons' smearing of 0.4 eV, with which the phonons were calculated, can hide a weak charge-density wave. For the sums over the Fermi surface, the phonons and their coupling were interpolated onto a much denser mesh.", "The resistivity that is given without an axis is the inverse of the conductivity's mean over directions, the mean free path is a mean too, and the plasma energy a root mean square.", "The mean free path isn't scaled to the converged plasma energy, and its convergence with the mesh for the Fermi surface wasn't checked. With an eighth of the points on the mesh for the Fermi surface, the resistivity comes out within 1%, and the wire's differs by under 1%. The full mesh's density of states is within 3% of the converged one. The phonons' own mesh wasn't refined. At q = (0.5, 0, 0), q = (0.5, 0, 0.5), q = (0.5, 0.5, 0) and q = (0.5, 0.5, 0.5) in the reciprocal axes of the cell that is given, where a distortion would double the primitive cell, the phonons are merely interpolated, so an instability there could be missed.", "Spin–orbit coupling is left out, which may matter with Ir.", "In our tests on 20 superconductors, λ in r²SCAN was typically 1.5 times the value inferred from experiment."], "structure": {"cell": {"a": 4.426, "c": 6.259}, "sites": [["Sc", "1a", 0, 0, 0], ["Sc", "1d", 0.5, 0.5, 0.5], ["Mg", "1b", 0, 0, 0.5], ["Ir", "4i", 0, 0.5, 0.245], ["Ga", "1c", 0.5, 0.5, 0]], "relaxed_in": "r²SCAN", "starting_structure": "a calculated one from the Open Quantum Materials Database"}, "values": {"resistivity_300K_microohm_cm": 6.1, "resistivity_by_axis_300K_microohm_cm": {"a": 6.1, "c": 6.1}, "resistivity_rise_300K_percent_per_K": 0.36, "resistivity_77K_microohm_cm": 1.0, "resistivity_of_8nm_wire_along_best_of_three_axes_300K_microohm_cm": 14, "current_weighted_mean_free_path_300K_nm": 24, "drude_lifetime_300K_fs": 28, "electronic_thermal_conductivity_by_wiedemann_franz_300K_W_per_m_K": 120, "plasma_energy_eV": 5.4, "plasma_energy_by_axis_eV": {"a": 5.4, "c": 5.4}, "root_mean_square_fermi_speed_1e6_m_per_s": 0.73, "states_of_both_spins_at_fermi_level_per_eV_per_atom": 0.32, "electron_phonon_coupling_lambda": 0.15, "transport_electron_phonon_coupling": 0.15, "phonon_energy_below_which_half_of_the_transport_coupling_lies_meV": 14, "phonon_energy_below_which_half_of_the_resistivity_at_77K_lies_meV": 13}, "ground_state": {"method": "r²SCAN", "program": "dft", "energy_above_hull_meV_per_atom": 4, "magnetic_order": "none"}, "notes_on_the_results": {"notes": ["In μΩ cm, the resistivity is 1207 times the transport coupling, λ_tr, over the square of the plasma energy in eV, times 0.95 for how fully 300 K excites the phonons, and times 1.00 for the rest: the current favours the states that scatter least, and the bands change within kT of the Fermi level. The rise with temperature and the value at 77 K are by Ziman's formula, which at 77 K lay 10 to 80% above the full Boltzmann equation in our tests.", "The wire is a square one along c, the best of three directions at right angles, whose walls scatter every electron diffusely. Wires in other directions may differ: in our two tests on cubic metals, they gave up to 7% more in NiAl, and about twice as much in ReO₃."]}, "run_times": {"this_property": ["r²SCAN single point, 2 runs (8 atoms): 5 s (72 k-points) and 14 s (720 k-points) on 4 vCPUs (Intel Xeon).", "r²SCAN relaxation (8 atoms, 294 k-points, 2 steps): 9 s on 4 vCPUs (Intel Xeon).", "r²SCAN DFPT electron–phonon coupling with its ground state, Boltzmann resistivity and Eliashberg equations (8 atoms, 486 k-points, 18-point q-mesh, 9,216-point fine k- and q-mesh): 7.3 min on 60 vCPUs (Intel Xeon).", "Together these used 7.4 vCPU-hours."]}}